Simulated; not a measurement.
{"material": "amorphous Ni₆₅Hf₁₆N₁₀Co₉", "nominal_atomic_percent": {"Co": 9.0, "Hf": 16.0, "N": 10.0, "Ni": 65.0}, "how_its_cells_were_made": "The learned potential PET-OMat-S 1.0 cooled 6 melts of about 100 atoms (starting temperature 3300 to 3800 K) at 74 to 84 K/ps, with its pressure corrected to DFT's, to 45% of their starting temperature, and then to 300 K in a few ps. VASP, in r²SCAN at one k-point, with collinear spin from a ferromagnetic start, then relaxed each glass's atoms and volume at 0 K. Springs keep nitrogen atoms from pairing while a cell is hot, so a real melt might lose that nitrogen as gas. So fast a quench leaves more disorder than a real glass has, and the composition may really crystallise or unmix.", "cell": "Number 4 of 6. One cell's values scatter about the glass's.", "atoms_in_the_cell": {"Co": 9, "Hf": 16, "N": 11, "Ni": 66}, "structure": {"method": "A learned potential's quench, relaxed in r²SCAN by VASP.", "cubic_cell_side_angstrom": 10.632, "positions_angstrom": {"Co": [[8.71, 9.31, 7.48], [6.36, 9.25, 4.33], [9.95, 9.43, 2.62], [2.15, 7.02, 0.24], [0.7, 8.66, 5.07], [7.93, 7.99, 3.13], [9.11, 9.3, 5.13], [0.3, 4.92, 2.8], [1.39, 6.94, 6.92]], "Hf": [[8.36, 4.66, 3.77], [3.99, 5.93, 5.18], [7.4, 10.44, 1.68], [1.57, 0.24, 1.79], [4.62, 4.0, 7.92], [1.52, 0.71, 8.52], [0.36, 2.8, 0.24], [6.45, 8.56, 8.6], [3.57, 2.56, 0.5], [1.19, 7.52, 2.49], [6.13, 4.27, 0.46], [3.36, 9.21, 4.02], [9.89, 4.73, 8.16], [4.22, 6.46, 2.0], [8.16, 1.14, 4.52], [5.27, 0.99, 8.53]], "N": [[4.53, 2.11, 6.84], [4.04, 4.55, 1.1], [5.21, 2.8, 9.71], [7.24, 9.23, 10.52], [1.92, 1.42, 10.48], [8.53, 3.03, 8.08], [2.99, 7.07, 3.65], [9.95, 1.79, 5.5], [0.68, 4.42, 9.63], [1.21, 9.56, 3.43], [8.17, 9.9, 3.56]], "Ni": [[6.32, 6.67, 4.36], [3.71, 5.35, 9.99], [3.42, 3.93, 2.96], [9.81, 7.33, 6.58], [1.93, 3.75, 4.74], [8.38, 2.1, 0.4], [7.45, 7.94, 6.06], [0.34, 0.59, 4.22], [4.19, 0.21, 6.22], [5.44, 8.69, 2.31], [1.67, 5.87, 8.93], [3.76, 6.72, 7.84], [6.99, 6.06, 2.11], [0.48, 2.72, 6.67], [4.29, 7.68, 10.02], [7.33, 2.63, 2.44], [2.79, 8.68, 6.54], [8.16, 6.81, 8.22], [3.28, 0.03, 10.25], [4.33, 3.21, 5.08], [4.29, 0.24, 2.05], [9.8, 0.23, 0.59], [7.09, 2.69, 9.18], [5.71, 4.5, 3.37], [8.68, 3.28, 6.12], [5.05, 8.38, 6.14], [10.11, 0.45, 6.72], [8.94, 8.42, 0.31], [6.22, 2.07, 6.02], [5.37, 0.63, 4.22], [5.94, 6.07, 9.23], [8.88, 4.23, 1.32], [9.33, 6.57, 1.9], [2.23, 4.77, 6.78], [8.21, 5.75, 6.0], [2.06, 4.82, 1.2], [6.5, 7.56, 0.48], [2.12, 8.43, 9.02], [2.98, 1.44, 4.03], [9.7, 1.87, 2.33], [0.67, 8.89, 0.3], [7.27, 4.55, 7.85], [8.21, 5.95, 10.4], [5.07, 2.32, 2.78], [9.63, 1.72, 8.95], [10.02, 9.97, 9.17], [10.37, 7.51, 9.01], [7.68, 0.19, 9.59], [5.96, 1.55, 0.55], [1.84, 0.11, 5.96], [6.65, 10.23, 6.46], [5.35, 9.78, 0.04], [10.49, 5.01, 5.64], [10.32, 3.06, 4.25], [4.11, 9.43, 8.28], [1.4, 2.7, 2.65], [9.77, 6.92, 4.25], [0.03, 5.73, 0.23], [0.58, 9.12, 7.36], [5.97, 6.28, 6.89], [6.38, 4.35, 5.58], [1.51, 6.21, 4.66], [7.91, 1.29, 7.41], [3.26, 8.88, 1.14], [1.95, 3.4, 8.67], [2.72, 2.26, 6.68]]}}, "density": {"method": "The volume that VASP's r²SCAN gave after the learned potential's quench.", "known_error": "Against 31 measured amorphous metals it was 3% high on average, and its root-mean-square error in a change was 9%.", "g_per_cm3": 10.2}}